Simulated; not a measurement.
{"property": "hyperfine couplings of a paramagnetic defect, as ESR and ENDOR would see them", "host": "wurtzite AlN", "formula": "AlN", "defect": "S on a site of N next to a vacancy of Al", "symbol": "S_N–v_Al", "charge": 1, "spin_S": "3/2", "method": "Every coupling is calculated by DFT, and not measured, in the plane-wave PAW program VASP 6.6.1 (a patched build), with the tensors as in Szász, Hornos, Marsman and Gali (Phys. Rev. B 88, 075202). Each is under its method's name: the screened hybrid HSE06; DD-PBE0, an unscreened hybrid with a share of 1/ε∞ = 0.236 of exact exchange (with ε∞ from r²SCAN in our DFT code); the meta-GGA r²SCAN; or the GGA PBEsol. With less exact exchange a trapped carrier tends to spread further. The cell has 160 sites, on r²SCAN's lattice from our DFT code, with the Γ point alone, a cutoff of 400 eV and the PAW files Al_GW, N and S_GW. The starting structure and the spin came from an earlier search over sites, shapes and spins, in r²SCAN and HSE06 in our DFT code. HSE06 relaxed it at that spin, aiming at forces under 0.05 eV/Å. Each method was then made self-consistent at that one structure and spin, from HSE06's orbitals. To show the one k-point's error, which is probably smaller in the hybrids, PBEsol was also run on a 2×2×2 Monkhorst–Pack mesh. The contact term includes VASP's perturbative term for the core's polarisation at N, which VASP finds with a GGA's potential in every method. It leaves out the frozen core's polarisation at Al and S. No zero-field splitting is given, since this method can't give one for spins on heavier atoms or on separate anions. The calculation is scalar-relativistic, with no spin–orbit coupling, and so has no g shift and no orbital term. It has no vibrations either. Nuclear spins, moments and abundances are from EasySpin's table, after Stone (IAEA INDC(NDS)-0658 and 0650).", "lab_check": "For nuclei other than transition-metal guests' own, the method passed its check against 73 measured couplings of 45 centres: HSE06's median error in a coupling's size was 7%, with 65 within 30%. DD-PBE0's was 7%, r²SCAN's 10% and PBEsol's 19%. HSE06's median error in 16 measured quadrupole couplings' sizes was 8%, and 58 of 71 centres had the point group of their source's model. Signs weren't checked, and many of the measured values were read from abstracts or from others' tables. Another 8 measured centres have no finished calculation.", "known_error": "In tests in HSE06 on a few centres, the largest coupling of the atom with the most spin changed by up to 7% in a cell twice as large (5 centres, in SiC, AlN, Si₃N₄ and HfO₂), by up to 3% with a higher cutoff and finer grids (9 centres), and by under 1% when relaxed further (10). In the first two of those tests, weaker couplings changed by up to 11% and 6%. All of those were at the Γ point. For five more centres in smaller cells of InGaZnO₄, In₂O₃ and ZnO, three of them at a mean-value point, the higher cutoff and finer grids changed none by over 4%. In narrower gaps the spin reaches further, and the errors are larger: for Se⁺ in Si, in PBEsol, 512 sites on a mesh changed the nearest Si's coupling by about 20%, and a weaker one by over a factor of two. Each PAW file was tested on a few small radicals or free ions, against all-electron X2C in PySCF in the same functional, with the coupling's operator by our own code. Each isotope below has VASP's error in a for the worst test with s-like spin, and for the worst with pure p or d spin, whose a comes from polarisation alone, where there was such a test. Those errors are percentages of the all-electron HSE06 value, and a positive one lies on the side away from zero. With p or d spin, much of r²SCAN's and PBEsol's difference from HSE06 in a is this error in the core's treatment, so b and the atoms' spins compare the functionals more fairly. The field gradients weren't tested in that way. Quadrupole couplings of B, Zn, Ga, Ge and In may be somewhat off. Searching 61 defects again, with three times the random moves, found a lower state at 7 of their 183 stable charges (4%).", "definitions": "Couplings are for H = S·A·I, with the state's whole spin S, and include the sign of the isotope's magnetic moment. The isotropic part a is the contact term. The axial part b is half of the dipolar principal value of largest size, so an axial tensor has a + 2b along its axis and a − b across it. At g = 2, 28.0 MHz splits a line by 1 mT. Vzz is the electric field gradient's principal value of largest size, and η is |Vxx − Vyy|/|Vzz|. In the methods other than HSE06, b and Vzz are from the principal values whose axes lie nearest to HSE06's. An atom's spin is the net spin, in electrons, of all the space that is nearer to it than to any other atom, so a vacancy's is shared among its neighbours. The parts by angular momentum are those within its PAW sphere, which misses much of a diffuse orbital and can take in some of a neighbour's. Places are in Å from the defect's middle. They and the axes are in the Cartesian frame of the primitive cell below. A small v is a vacancy.", "notes": ["Another state, with Sz = 1/2, was relaxed too, and in HSE06 lies 0.02 eV above this one, which is too close to tell which is the ground state. That one has opposed spins, and so is a mixture of spin states, whose own energies usually lie further apart.", "The quadrupole coupling of Al may be somewhat too small, through its PAW file."], "structure_in_HSE06": {"in_words": "One S lies 0.48 Å from a 4-fold site of N, with 3 Al at 2.26 to 2.30 Å and 1 N at 2.93 Å. A 4-fold site of Al is empty, 1.40 Å from the S.", "atoms_as_element_x_y_z_spin": ["S -0.58 -0.33 -0.22 0.15", "N 0.57 2.38 -0.47 0.82", "N 2.34 -0.69 -0.47 0.82", "N 0.57 0.33 2.39 0.80", "Al -2.64 0.44 0.30 0.01", "Al -0.94 -2.51 0.29 0.01", "Al -0.93 -0.54 -2.48 0.01"]}, "spin_on_all_atoms_by_element": {"HSE06": {"Al": 0.06, "N": 2.79, "S": 0.15}, "DD-PBE0": {"Al": 0.06, "N": 2.78, "S": 0.15}, "r²SCAN": {"Al": 0.05, "N": 2.78, "S": 0.17}, "PBEsol": {"Al": 0.11, "N": 2.67, "S": 0.22}, "PBEsol on the mesh": {"Al": 0.11, "N": 2.67, "S": 0.21}}, "isotopes": {"³³S": {"I": "3/2", "γ/2π_MHz/T": 3.272, "Q_barn": -0.0678, "natural_abundance_percent": 0.76, "tests_on_radicals": {"with s-like spin": {"all_electron_a_in_HSE06_MHz": 230, "VASP's_error_percent": {"HSE06": 1, "r²SCAN": -3, "PBEsol": 3}}, "with pure p spin": {"all_electron_a_in_HSE06_MHz": 34.3, "VASP's_error_percent": {"HSE06": -1, "r²SCAN": -18, "PBEsol": 18}}, "VASP's_error_in_b_in_HSE06_percent": 0}}, "¹⁴N": {"I": "1", "γ/2π_MHz/T": 3.078, "Q_barn": 0.02044, "natural_abundance_percent": 99.632, "tests_on_radicals": {"with s-like spin": {"all_electron_a_in_HSE06_MHz": 127, "VASP's_error_percent": {"HSE06": 2, "r²SCAN": 13, "PBEsol": 5}}, "with pure p spin": {"all_electron_a_in_HSE06_MHz": 26.2, "VASP's_error_percent": {"HSE06": 6, "r²SCAN": 67, "PBEsol": 22}}, "VASP's_error_in_b_in_HSE06_percent": 3}}, "²⁷Al": {"I": "5/2", "γ/2π_MHz/T": 11.103, "Q_barn": 0.1466, "natural_abundance_percent": 100.0, "tests_on_radicals": {"with s-like spin": {"all_electron_a_in_HSE06_MHz": 640, "VASP's_error_percent": {"HSE06": -1, "r²SCAN": -5, "PBEsol": 0}}, "with pure p spin": {"all_electron_a_in_HSE06_MHz": -118, "VASP's_error_percent": {"HSE06": 4, "r²SCAN": 11, "PBEsol": -4}}, "VASP's_error_in_b_in_HSE06_percent": 0}}}, "about_the_shells": "No symmetry was imposed on the runs. The approximate point group has those of the crystal's operations that keep the nearby atoms within 0.07 Å (0.2 Å in a flexible network, if its bonds match), and the main spins and their couplings within 15%, in HSE06 or on a mesh if one was run. Spins and tensors are averaged over it, since the supercell and its k-point often have less symmetry than the defect. Where they split like nuclei by more than that, the group found is too low. A shell is the nuclei of one element that lie about as far from the defect's middle and whose principal values match within about 5% of the largest, by symmetry or by chance. Its values are their mean, and its place, neighbours and axis are those of one of them. Only the defect's own atoms, those with the most spin and the most strongly coupled are given, and none that lies nearly as close to the defect's image in the next cell. The values are for one frozen structure, whose spin can be gathered on fewer atoms than ESR finds. A real centre that hops or tunnels between like distortions shows their average, and one on another of the host's sites may differ.", "approximate_point_group": "Cs", "shells": [{"nucleus": "³³S", "count": 1, "role": "the defect's own", "place_Å": "-0.58 -0.33 -0.22", "from_the_nearest_atom_with_the_most_spin_Å": 2.93, "neighbours": "3 Al at 2.26 to 2.30 Å", "spin_on_each_atom": {"HSE06": 0.152, "DD-PBE0": 0.154, "r²SCAN": 0.168, "PBEsol": 0.219, "PBEsol on the mesh": 0.212}, "spin_in_its_sphere_in_HSE06": {"s": 0.021, "p": 0.096, "d": 0.005}, "isotropic_a_MHz": {"HSE06": 33.3, "DD-PBE0": 33.2, "r²SCAN": 36.5, "PBEsol": 33.3, "PBEsol on the mesh": 33.9}, "axial_b_MHz": {"HSE06": 3.46, "DD-PBE0": 3.49, "r²SCAN": 3.66, "PBEsol": 4.48, "PBEsol on the mesh": 4.36}, "principal_values_in_HSE06_MHz": [40.2, 29.9, 29.7], "axis_of_b_in_HSE06": "0.80 0.46 0.37", "quadrupole_coupling_eQVzz/h_MHz": {"HSE06": -3.85, "DD-PBE0": -3.93, "r²SCAN": -4.38, "PBEsol": -6.18, "PBEsol on the mesh": -5.98}, "η_in_HSE06": 0.01}, {"nucleus": "¹⁴N", "count": 3, "role": "the one with the most spin in HSE06", "place_Å": "0.57 2.38 -0.47", "neighbours": "3 Al at 1.88 to 1.90 Å", "spin_on_each_atom": {"HSE06": 0.814, "DD-PBE0": 0.811, "r²SCAN": 0.792, "PBEsol": 0.708, "PBEsol on the mesh": 0.712}, "spin_in_its_sphere_in_HSE06": {"s": 0.021, "p": 0.516}, "isotropic_a_MHz": {"HSE06": 9.78, "DD-PBE0": 9.56, "r²SCAN": 17.1, "PBEsol": 7.28, "PBEsol on the mesh": 7.32}, "core's_part_of_a_in_HSE06_MHz": -12.4, "axial_b_MHz": {"HSE06": 12.4, "DD-PBE0": 12.4, "r²SCAN": 12.3, "PBEsol": 10.6, "PBEsol on the mesh": 10.7}, "principal_values_in_HSE06_MHz": [34.5, -2.62, -2.58], "axis_of_b_in_HSE06": "0.04 0.95 -0.32", "quadrupole_coupling_eQVzz/h_MHz": {"HSE06": 5.4, "DD-PBE0": 5.39, "r²SCAN": 5.24, "PBEsol": 4.61, "PBEsol on the mesh": 4.64}, "η_in_HSE06": 0.03}, {"nucleus": "²⁷Al", "count": 2, "place_Å": "-1.03 3.05 0.24", "from_the_nearest_atom_with_the_most_spin_Å": 1.88, "neighbours": "4 N at 1.88 to 1.89 Å", "spin_on_each_atom": {"HSE06": -0.001, "DD-PBE0": -0.001, "r²SCAN": -0.003, "PBEsol": 0.001, "PBEsol on the mesh": 0.001}, "spin_in_its_sphere_in_HSE06": {"s": -0.003, "p": -0.005, "d": 0.004}, "isotropic_a_MHz": {"HSE06": -9.76, "DD-PBE0": -9.69, "r²SCAN": -10.1, "PBEsol": -8.45, "PBEsol on the mesh": -8.4}, "axial_b_MHz": {"HSE06": 0.33, "DD-PBE0": 0.33, "r²SCAN": 0.25, "PBEsol": 0.3, "PBEsol on the mesh": 0.31}, "principal_values_in_HSE06_MHz": [-10.2, -9.98, -9.1], "axis_of_b_in_HSE06": "0.92 -0.18 -0.35", "quadrupole_coupling_eQVzz/h_MHz": {"HSE06": -2.74, "DD-PBE0": -2.74, "r²SCAN": -2.65, "PBEsol": -2.74, "PBEsol on the mesh": -2.65}, "η_in_HSE06": 0.75}, {"nucleus": "²⁷Al", "count": 2, "place_Å": "0.57 2.18 2.73", "from_the_nearest_atom_with_the_most_spin_Å": 1.88, "neighbours": "4 N at 1.88 to 1.89 Å", "spin_on_each_atom": {"HSE06": 0.001, "DD-PBE0": 0.001, "r²SCAN": -0.001, "PBEsol": 0.003, "PBEsol on the mesh": 0.003}, "spin_in_its_sphere_in_HSE06": {"s": -0.003, "p": -0.005, "d": 0.004}, "isotropic_a_MHz": {"HSE06": -9.41, "DD-PBE0": -9.33, "r²SCAN": -9.59, "PBEsol": -7.63, "PBEsol on the mesh": -7.65}, "axial_b_MHz": {"HSE06": 0.31, "DD-PBE0": 0.31, "r²SCAN": 0.23, "PBEsol": 0.28, "PBEsol on the mesh": 0.28}, "principal_values_in_HSE06_MHz": [-9.9, -9.53, -8.79], "axis_of_b_in_HSE06": "-0.06 1.00 -0.03", "quadrupole_coupling_eQVzz/h_MHz": {"HSE06": 3.96, "DD-PBE0": 3.96, "r²SCAN": 3.79, "PBEsol": 3.87, "PBEsol on the mesh": 3.85}, "η_in_HSE06": 0.04}, {"nucleus": "²⁷Al", "count": 1, "place_Å": "-1.03 -0.60 2.73", "from_the_nearest_atom_with_the_most_spin_Å": 1.88, "neighbours": "4 N at 1.88 to 1.90 Å", "spin_on_each_atom": {"HSE06": -0.004, "DD-PBE0": -0.004, "r²SCAN": -0.005, "PBEsol": -0.002, "PBEsol on the mesh": -0.002}, "spin_in_its_sphere_in_HSE06": {"s": -0.003, "p": -0.006, "d": 0.003}, "isotropic_a_MHz": {"HSE06": -9.4, "DD-PBE0": -9.32, "r²SCAN": -9.44, "PBEsol": -7.78, "PBEsol on the mesh": -7.92}, "axial_b_MHz": {"HSE06": 0.29, "DD-PBE0": 0.3, "r²SCAN": 0.22, "PBEsol": 0.3, "PBEsol on the mesh": 0.31}, "principal_values_in_HSE06_MHz": [-9.72, -9.67, -8.81], "axis_of_b_in_HSE06": "0.86 0.50 -0.10", "quadrupole_coupling_eQVzz/h_MHz": {"HSE06": 3.54, "DD-PBE0": 3.54, "r²SCAN": 3.44, "PBEsol": 3.36, "PBEsol on the mesh": 3.34}, "η_in_HSE06": 0.09}, {"nucleus": "²⁷Al", "count": 2, "place_Å": "2.18 3.04 0.24", "from_the_nearest_atom_with_the_most_spin_Å": 1.88, "neighbours": "4 N at 1.87 to 1.88 Å", "spin_on_each_atom": {"HSE06": 0.002, "DD-PBE0": 0.002, "r²SCAN": 0.0, "PBEsol": 0.004, "PBEsol on the mesh": 0.004}, "spin_in_its_sphere_in_HSE06": {"s": -0.003, "p": -0.004, "d": 0.005}, "isotropic_a_MHz": {"HSE06": -9.09, "DD-PBE0": -9.02, "r²SCAN": -9.37, "PBEsol": -7.69, "PBEsol on the mesh": -7.35}, "axial_b_MHz": {"HSE06": 0.45, "DD-PBE0": 0.45, "r²SCAN": 0.37, "PBEsol": 0.41, "PBEsol on the mesh": 0.4}, "principal_values_in_HSE06_MHz": [-9.59, -9.49, -8.19], "axis_of_b_in_HSE06": "0.88 0.19 0.43", "quadrupole_coupling_eQVzz/h_MHz": {"HSE06": -2.86, "DD-PBE0": -2.86, "r²SCAN": -2.77, "PBEsol": -2.88, "PBEsol on the mesh": -2.84}, "η_in_HSE06": 0.88}, {"nucleus": "²⁷Al", "count": 2, "place_Å": "0.58 2.14 -2.35", "from_the_nearest_atom_with_the_most_spin_Å": 1.9, "neighbours": "4 N at 1.88 to 1.90 Å", "spin_on_each_atom": {"HSE06": 0.003, "DD-PBE0": 0.003, "r²SCAN": 0.001, "PBEsol": 0.004, "PBEsol on the mesh": 0.004}, "spin_in_its_sphere_in_HSE06": {"s": -0.003, "p": -0.004, "d": 0.004}, "isotropic_a_MHz": {"HSE06": -8.39, "DD-PBE0": -8.33, "r²SCAN": -8.71, "PBEsol": -7.16, "PBEsol on the mesh": -7.26}, "axial_b_MHz": {"HSE06": 0.39, "DD-PBE0": 0.39, "r²SCAN": 0.33, "PBEsol": 0.35, "PBEsol on the mesh": 0.36}, "principal_values_in_HSE06_MHz": [-8.91, -8.66, -7.61], "axis_of_b_in_HSE06": "0.01 0.50 0.86", "quadrupole_coupling_eQVzz/h_MHz": {"HSE06": 4.55, "DD-PBE0": 4.54, "r²SCAN": 4.26, "PBEsol": 4.05, "PBEsol on the mesh": 4.02}, "η_in_HSE06": 0.12}, {"nucleus": "¹⁴N", "count": 2, "place_Å": "0.57 2.14 4.63", "from_the_nearest_atom_with_the_most_spin_Å": 2.87, "neighbours": "4 Al at 1.89 Å", "spin_on_each_atom": {"HSE06": 0.039, "DD-PBE0": 0.04, "r²SCAN": 0.044, "PBEsol": 0.052, "PBEsol on the mesh": 0.051}, "spin_in_its_sphere_in_HSE06": {"s": 0.002, "p": 0.029}, "isotropic_a_MHz": {"HSE06": 1.41, "DD-PBE0": 1.39, "r²SCAN": 1.71, "PBEsol": 1.05, "PBEsol on the mesh": 1.02}, "core's_part_of_a_in_HSE06_MHz": -0.71, "axial_b_MHz": {"HSE06": 0.78, "DD-PBE0": 0.79, "r²SCAN": 0.87, "PBEsol": 0.94, "PBEsol on the mesh": 0.93}, "principal_values_in_HSE06_MHz": [2.97, 0.64, 0.61], "axis_of_b_in_HSE06": "-0.01 0.62 0.79", "quadrupole_coupling_eQVzz/h_MHz": {"HSE06": 0.12, "DD-PBE0": 0.12, "r²SCAN": 0.15, "PBEsol": 0.22, "PBEsol on the mesh": 0.19}, "η_in_HSE06": 0.82}], "agreement_between_methods": {"about": "Each is against HSE06. The overlap is 1 − Σ|s − s′|/Σ(|s| + |s′|) over all atoms, and is 1 where their spins are the same. The counts and the mean are over the shells above that have a principal value of 5 MHz or more in HSE06, and the mean is of the changes' sizes, in the principal value whose axis lies nearest to that of HSE06's largest. DD-PBE0 has nearly HSE06's share of exact exchange in this host, so their agreement is little test.", "DD-PBE0": {"overlap_of_the_atoms'_spins": 1.0, "shells_with_the_same_sign_of_a": "7 of 7", "same_strongest_shell": true, "mean_change_in_the_largest_principal_value_percent": 1}, "r²SCAN": {"overlap_of_the_atoms'_spins": 0.97, "shells_with_the_same_sign_of_a": "7 of 7", "same_strongest_shell": true, "mean_change_in_the_largest_principal_value_percent": 5}, "PBEsol": {"overlap_of_the_atoms'_spins": 0.9, "shells_with_the_same_sign_of_a": "7 of 7", "same_strongest_shell": true, "mean_change_in_the_largest_principal_value_percent": 14}}, "host_crystal": {"space_group": "P6_3mc", "primitive_cell_Å": ["3.1071 0.0000 0.0000", "-1.5536 2.6908 0.0000", "0.0000 0.0000 4.9789"], "supercell_matrix": [[-4, 0, 0], [1, -2, 2], [2, 5, 0]], "nearest_image_Å": 12.4}, "run_times": ["a rough start in PBEsol or PBEsol+U, an HSE06 relaxation, and the couplings in HSE06 and then in the three other methods, and in PBEsol on a mesh, in VASP (159 atoms): 2,429 s on 16 vCPUs (AMD EPYC).", "a rough start in PBEsol or PBEsol+U and an HSE06 relaxation of the other state, in VASP (159 atoms): 699 s on 16 vCPUs (AMD EPYC)."]}